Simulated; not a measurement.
{"formula": "Mg48Si34O85(OH)62", "space_group": "Pm", "property": "a calculation that gave no result", "of": "relaxed structure and ground state", "method": {"name": "AM05", "program": "VASP 6.6.1", "in_general": "The crystal is relaxed with density functional theory in VASP, a plane-wave PAW code, using AM05, a GGA functional, with spin. DFT starts from a learned potential's guess (PET-MAD or PET-OMat) where that lies near the starting structure, and from the starting structure too where the guess goes far. A few collinear magnetic orders are tried wherever a moment survives, and the relaxation keeps the starting symmetry unless such an order lowers it. All this is at 0 K, for perfectly ordered crystals, without zero-point energy, spin–orbit coupling, a Hubbard U or long-range dispersion forces. VASP gives the energies, forces and stresses, and our own optimiser moves the atoms and the cell, with the stress corrected for the finite cutoff."}, "notes": ["Its times may leave out other runs that it had begun."], "structure": {"relaxed_in": null, "starting_structure": "a measured one from the Crystallography Open Database", "before_relaxation": {"space_group": "Pm", "cell": {"a": 7.263, "b": 9.251, "c": 43.505, "beta": 91.32}, "sites": [["Mg", "1a", 0, 0, 0], ["Mg", "1a", 0.0065, 0, 0.2498], ["Mg", "1a", 0.0219, 0, 0.1245], ["Mg", "1a", 0.8448, 0, 0.6256], ["Mg", "1a", 0.8573, 0, 0.5014], ["Mg", "1a", 0.8692, 0, 0.7502], ["Mg", "1a", 0.9219, 0, 0.3759], ["Mg", "1a", 0.9344, 0, 0.8756], ["Mg", "1b", 0.0139, 0.5, 0.0623], ["Mg", "1b", 0.0186, 0.5, 0.1872], ["Mg", "1b", 0.8453, 0.5, 0.5637], ["Mg", "1b", 0.8519, 0.5, 0.6878], ["Mg", "1b", 0.8815, 0.5, 0.4389], ["Mg", "1b", 0.8974, 0.5, 0.813], ["Mg", "1b", 0.9692, 0.5, 0.3127], ["Mg", "1b", 0.9721, 0.5, 0.9379], ["Mg", "2c", 0.0014, 0.3338, 0.2498], ["Mg", "2c", 0.0011, 0.3336, 0.9999], ["Mg", "2c", 0.014, 0.1661, 0.0622], ["Mg", "2c", 0.0161, 0.1661, 0.1872], ["Mg", "2c", 0.0194, 0.3332, 0.1244], ["Mg", "2c", 0.8447, 0.3335, 0.6253], ["Mg", "2c", 0.8459, 0.1667, 0.5635], ["Mg", "2c", 0.8517, 0.1667, 0.6877], ["Mg", "2c", 0.8559, 0.3336, 0.5012], ["Mg", "2c", 0.8681, 0.3334, 0.75], ["Mg", "2c", 0.8794, 0.1657, 0.4388], ["Mg", "2c", 0.8963, 0.166, 0.8128], ["Mg", "2c", 0.921, 0.3336, 0.376], ["Mg", "2c", 0.9345, 0.3334, 0.8757], ["Mg", "2c", 0.9686, 0.1669, 0.3129], ["Mg", "2c", 0.9715, 0.1661, 0.9382], ["H", "1a", 0.1405, 0, 0.5445], ["H", "1a", 0.1405, 0, 0.6676], ["H", "1a", 0.1755, 0, 0.4204], ["H", "1a", 0.1815, 0, 0.7905], ["H", "1a", 0.2265, 0, 0.9153], ["H", "1a", 0.2555, 0, 0.2949], ["H", "1a", 0.2765, 0, 0.0413], ["H", "1a", 0.2845, 0, 0.1673], ["H", "1a", 0.5725, 0, 0.5842], ["H", "1a", 0.5845, 0, 0.7096], ["H", "1a", 0.5985, 0, 0.4579], ["H", "1a", 0.6355, 0, 0.8355], ["H", "1a", 0.6605, 0, 0.3304], ["H", "1a", 0.6875, 0, 0.9601], ["H", "1a", 0.7175, 0, 0.206], ["H", "1a", 0.7265, 0, 0.0832], ["H", "1b", 0.1325, 0.5, 0.6066], ["H", "1b", 0.1525, 0.5, 0.4822], ["H", "1b", 0.1535, 0.5, 0.729], ["H", "1b", 0.2105, 0.5, 0.8528], ["H", "1b", 0.2135, 0.5, 0.3575], ["H", "1b", 0.2605, 0.5, 0.9781], ["H", "1b", 0.2765, 0.5, 0.2302], ["H", "1b", 0.2845, 0.5, 0.1045], ["H", "1b", 0.5745, 0.5, 0.6464], ["H", "1b", 0.5785, 0.5, 0.521], ["H", "1b", 0.6095, 0.5, 0.7728], ["H", "1b", 0.6285, 0.5, 0.3937], ["H", "1b", 0.6535, 0.5, 0.8976], ["H", "1b", 0.6925, 0.5, 0.2674], ["H", "1b", 0.7105, 0.5, 0.0217], ["H", "1b", 0.7255, 0.5, 0.145], ["H", "2c", 0.2295, 0.3324, 0.9156], ["H", "2c", 0.2495, 0.3331, 0.295], ["H", "2c", 0.2625, 0.1679, 0.9787], ["H", "2c", 0.2785, 0.333, 0.0418], ["H", "2c", 0.2795, 0.1669, 0.2303], ["H", "2c", 0.2815, 0.333, 0.1671], ["H", "2c", 0.2845, 0.1688, 0.1042], ["H", "2c", 0.5745, 0.1671, 0.5208], ["H", "2c", 0.5755, 0.3332, 0.5842], ["H", "2c", 0.5765, 0.1661, 0.6468], ["H", "2c", 0.5835, 0.3339, 0.7097], ["H", "2c", 0.5995, 0.332, 0.4584], ["H", "2c", 0.6035, 0.1664, 0.7729], ["H", "2c", 0.6245, 0.167, 0.3941], ["H", "2c", 0.6355, 0.3321, 0.8356], ["Si", "2c", 0.2237, 0.1664, 0.6068], ["Si", "2c", 0.2259, 0.3341, 0.5465], ["Si", "2c", 0.2276, 0.334, 0.6672], ["Si", "2c", 0.2363, 0.1654, 0.487], ["Si", "2c", 0.2411, 0.1661, 0.7277], ["Si", "2c", 0.2642, 0.3342, 0.4275], ["Si", "2c", 0.2656, 0.3336, 0.7876], ["Si", "2c", 0.3015, 0.1654, 0.8468], ["Si", "2c", 0.3011, 0.1663, 0.3674], ["Si", "2c", 0.5653, 0.1646, 0.9033], ["Si", "2c", 0.5739, 0.3353, 0.3224], ["Si", "2c", 0.605, 0.3339, 0.9627], ["Si", "2c", 0.6117, 0.1656, 0.2631], ["Si", "2c", 0.624, 0.1663, 0.0222], ["Si", "2c", 0.6313, 0.3332, 0.2032], ["Si", "2c", 0.6352, 0.3326, 0.0825], ["Si", "2c", 0.6374, 0.1655, 0.1428], ["O", "1a", 0.0028, 0, 0.5445], ["O", "1a", 0.0045, 0, 0.6676], ["O", "1a", 0.0376, 0, 0.4204], ["O", "1a", 0.0417, 0, 0.7905], ["O", "1a", 0.0889, 0, 0.9153], ["O", "1a", 0.116, 0, 0.2949], ["O", "1a", 0.1405, 0, 0.0413], ["O", "1a", 0.1491, 0, 0.1673], ["O", "1a", 0.3033, 0, 0.6045], ["O", "1a", 0.3166, 0, 0.4851], ["O", "1a", 0.3227, 0, 0.7249], ["O", "1a", 0.3697, 0, 0.8394], ["O", "1a", 0.3748, 0, 0.3688], ["O", "1a", 0.4905, 0, 0.9124], ["O", "1a", 0.5205, 0, 0.2613], ["O", "1a", 0.5505, 0, 0.1436], ["O", "1a", 0.5535, 0, 0.0225], ["O", "1a", 0.7071, 0, 0.5842], ["O", "1a", 0.7215, 0, 0.7096], ["O", "1a", 0.7366, 0, 0.4579], ["O", "1a", 0.7726, 0, 0.8355], ["O", "1a", 0.7987, 0, 0.3304], ["O", "1a", 0.8263, 0, 0.9601], ["O", "1a", 0.856, 0, 0.206], ["O", "1a", 0.8641, 0, 0.0832], ["O", "1b", 0.0136, 0.5, 0.4822], ["O", "1b", 0.0164, 0.5, 0.729], ["O", "1b", 0.0731, 0.5, 0.8528], ["O", "1b", 0.0749, 0.5, 0.3575], ["O", "1b", 0.1242, 0.5, 0.9781], ["O", "1b", 0.1383, 0.5, 0.2302], ["O", "1b", 0.1491, 0.5, 0.1045], ["O", "1b", 0.3058, 0.5, 0.5451], ["O", "1b", 0.3102, 0.5, 0.6655], ["O", "1b", 0.3417, 0.5, 0.7827], ["O", "1b", 0.3438, 0.5, 0.4268], ["O", "1b", 0.4635, 0.5, 0.3174], ["O", "1b", 0.5265, 0.5, 0.9648], ["O", "1b", 0.5485, 0.5, 0.2056], ["O", "1b", 0.5545, 0.5, 0.0827], ["O", "1b", 0.711, 0.5, 0.6464], ["O", "1b", 0.716, 0.5, 0.521], ["O", "1b", 0.7479, 0.5, 0.7728], ["O", "1b", 0.7666, 0.5, 0.3937], ["O", "1b", 0.7926, 0.5, 0.8976], ["O", "1b", 0.8311, 0.5, 0.2674], ["O", "1b", 0.8494, 0.5, 0.0217], ["O", "1b", 0.863, 0.5, 0.145], ["O", "1b", 0.9961, 0.5, 0.6066], ["O", "2c", 0.003, 0.166, 0.6064], ["O", "2c", 0.0105, 0.3344, 0.5449], ["O", "2c", 0.014, 0.3332, 0.6681], ["O", "2c", 0.0183, 0.1665, 0.4834], ["O", "2c", 0.0206, 0.1664, 0.7293], ["O", "2c", 0.0428, 0.3328, 0.4215], ["O", "2c", 0.0468, 0.3329, 0.791], ["O", "2c", 0.0773, 0.1677, 0.3579], ["O", "2c", 0.0812, 0.168, 0.8536], ["O", "2c", 0.0902, 0.3324, 0.9156], ["O", "2c", 0.1121, 0.3331, 0.295], ["O", "2c", 0.1232, 0.1679, 0.9787], ["O", "2c", 0.1378, 0.1669, 0.2303], ["O", "2c", 0.1419, 0.333, 0.0418], ["O", "2c", 0.1466, 0.333, 0.1671], ["O", "2c", 0.1499, 0.1688, 0.1042], ["O", "2c", 0.307, 0.2624, 0.5773], ["O", "2c", 0.3106, 0.2381, 0.638], ["O", "2c", 0.3122, 0.2409, 0.5179], ["O", "2c", 0.3208, 0.2614, 0.6985], ["O", "2c", 0.3246, 0.2598, 0.4596], ["O", "2c", 0.3348, 0.233, 0.7588], ["O", "2c", 0.3638, 0.2664, 0.8179], ["O", "2c", 0.3855, 0.2453, 0.4027], ["O", "2c", 0.4425, 0.2237, 0.8748], ["O", "2c", 0.4725, 0.2343, 0.3458], ["O", "2c", 0.5034, 0.2647, 0.9323], ["O", "2c", 0.5158, 0.262, 0.2889], ["O", "2c", 0.5359, 0.247, 0.9923], ["O", "2c", 0.5441, 0.2375, 0.2306], ["O", "2c", 0.5508, 0.2533, 0.0511], ["O", "2c", 0.5533, 0.2586, 0.1709], ["O", "2c", 0.5568, 0.244, 0.1112], ["O", "2c", 0.7079, 0.3332, 0.5842], ["O", "2c", 0.7115, 0.1661, 0.6468], ["O", "2c", 0.7136, 0.1671, 0.5208], ["O", "2c", 0.7211, 0.3339, 0.7097], ["O", "2c", 0.7383, 0.332, 0.4584], ["O", "2c", 0.7434, 0.1664, 0.7729], ["O", "2c", 0.7616, 0.167, 0.3941], ["O", "2c", 0.7718, 0.3321, 0.8356], ["O", "2c", 0.7912, 0.1664, 0.8978], ["O", "2c", 0.7923, 0.3322, 0.3305], ["O", "2c", 0.825, 0.3338, 0.9604], ["O", "2c", 0.8309, 0.1652, 0.2679], ["O", "2c", 0.8511, 0.167, 0.0217], ["O", "2c", 0.8588, 0.333, 0.206], ["O", "2c", 0.8642, 0.1667, 0.1446], ["O", "2c", 0.8661, 0.3326, 0.0832]]}}, "notes_on_the_results": {"notes": ["It was stopped before it finished."]}, "run_times": {"this_calculation": ["The learned potential PET-MAD, first guess at the structure, which DFT may not use (291 atoms): 5.5 min on 4 vCPUs (AMD EPYC).", "VASP, AM05 single point, unfinished, 2 runs (291 atoms, 6 k-points, spin-polarised, light settings): 10 h each on 32 vCPUs.", "Together these used 640 vCPU-hours."]}}